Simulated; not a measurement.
{"step": "BN* → B* + N*", "face": "Al₃Sc(111)", "about": "Part of a survey of atoms and small clusters of C, B, Si and P, some with N or O, which a precursor or co-reactant might leave in the thermal atomic layer deposition of Al3Sc on itself. The slab was cut from the crystal at rev-vdW-DF2's lattice (a = 4.094 Å), and is 7.3 Å thick, with its lowest 50% of atoms held and Al and Sc outermost. In rev-vdW-DF2 it had the lowest surface energy of 9 endings of 5 low-index faces that aren't polar, each in its smallest cell, at chemical potentials midway between those of the film's equilibria with its two neighbouring solids. In rev-vdW-DF2's tests of this slab with Cl, CO and an adatom, a finer k-mesh than the energies' moved an energy of adsorption by up to 0.03 eV (2.3%), a wider cell (where the site was the same) by 0.04 eV (2.8%), and more held layers by 0.11 eV (7.6%), where the percentages are of those energies' mean size.", "method": "Plane-wave PAW DFT in our DFT code. rev-vdW-DF2 made the structures and vibrations, from starts that learned potentials proposed, and r²SCAN+rVV10, optB88-vdW and RPBE are single points on those structures. optB88-vdW is close kin to rev-vdW-DF2, so their agreement shows little, and RPBE has no dispersion, so it binds large fragments too weakly. A star marks what is adsorbed. Each fragment is alone in its cell on a clean face, where a film that grows is crowded and rough. Energies are electronic, with no zero-point energy unless they say so. The slab is Al48Sc16, with its lowest 32 atoms held, in a cell of 1.16 nm² by 22.5 Å, with a dipole correction. Its k-mesh is 2×2 shifted for structures and 3×3 shifted for energies, which are extrapolated from a Gaussian smearing of 0.2 eV. Each energy had a search for lower electronic states. rev-vdW-DF2's also tested for a magnet, and the other methods have spin only where it found one. Wavenumbers are with the slab held still, so by the reduced mass the stretch of a bond to one of its atoms is too low, by up to about half where that atom is much the lighter. Reactants and products are each at their lowest found, and apart, from runs that aren't among those timed here. Atoms count as bonded within 1.22 times the sum of their covalent radii plus 0.1 Å, and hollows of different stacking aren't told apart.", "search": "The learned potential PET-MAD began 18 scans and 40 guesses with the bonds half made, and refined the lowest, which it also tried at 24 other places. Another learned potential climbed from 32 copies of the lowest tops. DFT tried 3 of the lowest paths, and a lower one may exist. Moves between sites and conformers are taken to be faster than the step. One calculator jumped between all these structures, which is the likely cause of any warning on its trajectory's energy.", "known_errors": ["Against 15 barriers of small molecules on Ru, Rh, Ir and NiAl, derived from measurements (three are those of functionals that match molecular beams, one of them RPBE), the mean absolute error was 0.41 eV (46% of the mean size) in rev-vdW-DF2, 0.50 (55%) in r²SCAN+rVV10, 0.35 (39%) in optB88-vdW and 0.16 (18%) in RPBE. On average rev-vdW-DF2 put the 7 from the gas 0.56 eV (77%) too low, the 5 splittings on the surface 0.29 eV (31%) too low and the 3 recombinations 0.28 eV (22%) too high. In rev-vdW-DF2, 29 differences between them of over 0.2 eV (0.87 on average) were 58% off, and 86% had the right sign. So rev-vdW-DF2 missed our pass mark (0.2 eV and 25%, with differences under 50% off and 85% right in sign). RPBE met it. Trends between faces are barely tested. No measured case had a halogen, a precursor or a large ligand, or was on Mo or a silicide.", "No measured case had B, Si, P, a bare cluster or a C–C scission, and the error in an energy of formation grows with each atom.", "A random 162 steps were searched again on PET-MAD alone, about three times as hard and from another seed. In rev-vdW-DF2 its top was over 0.1 eV lower (about 14% of a typical barrier) in 24, and that much higher in 11. Only 10 of the lower ones were converged saddles that lead to the products, and those were at most 0.5 eV lower.", "As a test of the program alone, VASP made r²SCAN+rVV10 single points on the same structures for 1099 steps of smaller fragments without spin. Its barriers differed from our DFT code's by a mean 0.004 eV (0.6% of their mean size), and by at most 0.03."], "outcome": "The top is a saddle that was converged on DFT's forces, with a negative curvature along its mode. DFT relaxations from its two sides gave the structures before and after it. Those could stop at 0.05 eV/Å, so either may be a shelf and no true minimum.", "top_above_the_reactants_eV": {"rev-vdW-DF2": 1.21, "r²SCAN+rVV10": 1.47, "optB88-vdW": 1.23, "RPBE": 1.19, "range": "0.28 eV, 22% of their mean size (0.26 eV without RPBE)"}, "reaction_energy_eV": {"rev-vdW-DF2": 0.47, "r²SCAN+rVV10": 0.67, "optB88-vdW": 0.43, "RPBE": 0.48, "range": "0.24 eV, 47% of their mean size (0.24 eV without RPBE)", "signs": "agree"}, "rates": {"about": "By transition-state theory, at kT/h over the highest in free energy of the top and the two sides, with no tunnelling, diffusion or count of equivalent paths. Where two fragments meet, a constant is per site, and is to be multiplied by both coverages. The adsorbate's atoms vibrate harmonically on a rigid slab, with imaginary modes and those under 50 cm⁻¹ raised to that, which understates the entropy of what is loosely bound.", "°C": [200, 300, 400], "forward": {"rev-vdW-DF2_zero_point_change_to_the_top_eV": -0.06, "rev-vdW-DF2_prefactor_over_the_top_at_300_°C_per_s": "7.3e+12", "log10_rate_constant_per_s": {"rev-vdW-DF2": [0.5, 2.7, 4.2], "r²SCAN+rVV10": [-2.3, 0.4, 2.3], "optB88-vdW": [0.4, 2.6, 4.2], "RPBE": [0.8, 2.9, 4.4], "range": [3.1, 2.5, 2.1], "range_without_RPBE": [2.8, 2.3, 1.9]}}, "backward": {"rev-vdW-DF2_zero_point_change_to_the_top_eV": -0.03, "rev-vdW-DF2_prefactor_over_the_top_at_300_°C_per_s": "8.2e+12", "log10_rate_constant_per_s": {"rev-vdW-DF2": [5.3, 6.7, 7.6], "r²SCAN+rVV10": [4.7, 6.2, 7.2], "optB88-vdW": [4.7, 6.2, 7.2], "RPBE": [5.7, 7.0, 7.9], "range": [1.0, 0.8, 0.7], "range_without_RPBE": [0.6, 0.5, 0.4]}}}, "in_rev-vdW-DF2": {"apart": {"BN*": "B to 3 Al and 1 Sc; N to 2 Al and 1 Sc", "B*": "B to 5 Al and 3 Sc", "N*": "N to 2 Al and 1 Sc"}, "along_the_path": {"before": {"eV_against_the_top_on_the_structures_mesh": -0.67, "parting_B1–N2_Å": 1.45, "bonded": "B to 3 Al and 2 Sc; N to 2 Al and 1 Sc"}, "top": {"eV_against_the_top_on_the_structures_mesh": 0.0, "parting_B1–N2_Å": 2.23, "bonded": "B to 5 Al and 2 Sc; N to 2 Al and 1 Sc"}, "after": {"eV_against_the_top_on_the_structures_mesh": -0.34, "parting_B1–N2_Å": 3.04, "bonded": "B to 4 Al and 2 Sc; N to 2 Al and 1 Sc"}}, "at_the_top": {"bonds_to_the_slab_Å": {"B1–Al(s)": [2.16, 2.27, 2.32, 2.42, 2.56], "B1–Sc(s)": [2.61, 2.62], "N2–Al(s)": [1.87, 1.87], "N2–Sc(s)": [2.02]}, "bader_charge_e": -3.94, "bader_charges_e": {"B1": -2.03, "N2": -1.91}, "work_function_eV": {"clean": 4.43, "with_it": 4.44}, "d_band_centre_of_the_bonded_atoms_when_clean_eV": 1.94, "largest_move_of_a_slab_atom_Å": 1.26, "wavenumbers_cm-1": "160i 262 278 465 501 599", "structure_Å": "B1 0.00 0.00 -0.78; N2 -1.40 -0.28 0.94; Sc(s) -0.15 2.09 -2.35; Al(s) -1.52 -0.41 -2.49; Al(s) 1.31 -0.39 -2.60; Sc(s) 2.48 0.57 -0.21; Al(s) -0.20 1.16 1.03; Al(s) 1.24 -1.99 -0.18; Al(s) -1.39 -1.96 0.11; Sc(s) -2.90 0.54 -0.12"}}, "doubts": ["Some of these results are doubtful; see the notes after them."], "notes_on_the_results": {"doubts": ["B* moves an atom of the slab by 1.28 Å, so it doesn't simply lie on the face as that was cut.", "B* has an atom of B sunk below the slab's outer ones, and lies 0.09 eV in rev-vdW-DF2 under its lowest pose without that. Sites under a face weren't sought, so another face's or fragment's may have been missed.", "The top moves an atom of the slab by 1.26 Å, so it doesn't simply lie on the face as that was cut."]}, "run_times": ["a search for a fragment's poses with the learned potential PET-MAD (66 atoms): 160 s on 16 vCPUs (Intel Xeon).", "a search for a step's saddles with the learned potential PET-MAD (66 atoms): 570 s on 16 vCPUs (Intel Xeon).", "rev-vdW-DF2 search for a saddle and its ends in our DFT code, with the learned potential PET-MAD choosing the steps, 2 runs (66 atoms): 381 to 517 s each on 16 vCPUs (Intel Xeon).", "rev-vdW-DF2 relaxation of a slab in our DFT code (64 atoms): 17 s on 16 vCPUs (AMD EPYC).", "rev-vdW-DF2 single point on a slab in our DFT code, with a search for lower electronic states, 3 runs (64 to 66 atoms): 12 to 131 s each on 16 vCPUs (AMD EPYC).", "r²SCAN+rVV10 single point on a slab in our DFT code, with a search for lower electronic states, 2 runs (64 to 66 atoms): 69 to 192 s each on 16 vCPUs (AMD EPYC, Intel Xeon).", "optB88-vdW single point on a slab in our DFT code, with a search for lower electronic states, 2 runs (64 to 66 atoms): 26 to 29 s each on 16 vCPUs (AMD EPYC).", "RPBE single point on a slab in our DFT code, with a search for lower electronic states, 2 runs (64 to 66 atoms): 25 to 30 s each on 16 vCPUs (AMD EPYC, Intel Xeon).", "searches for saddles and their ends with a learned potential, and not DFT (66 atoms): 19 s on one shared H100.", "rev-vdW-DF2 force constants of an adsorbate by finite differences in our DFT code (66 atoms): 84 s on 16 vCPUs (AMD EPYC)."]}